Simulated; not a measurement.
{"formula": "Sr4NiO6", "space_group": "R-3c", "property": "spin–orbit splittings at the band edges", "method": {"name": "r²SCAN with spin–orbit coupling", "program": "dft", "known_error": "In our tests on 11 semiconductors with no atom heavier than tellurium, r²SCAN's split-off energies were typically 5% under the measured ones (in Carrier and Wei, arXiv:cond-mat/0403409), while its gaps are usually too narrow, and its spin splittings have had only one test against measurement (Sakano et al., arXiv:1205.3005)."}, "notes": ["The bands, and so the gap, were made self-consistent with spin–orbit coupling, with no atom moved.", "The crystal has an inversion, which with time reversal keeps every level twofold, so no band's spins are split.", "The remaining notes are on the crystal's structure and ground state.", "In a compound of low-spin Fe, Co or Ni without moments, the gap in r²SCAN+U can be too wide as well as too narrow."], "structure": {"cell": {"a": 9.574, "c": 11.827}, "sites": [["Sr", "6a", 0, 0, 0.25], ["Sr", "18e", 0.3717, 0, 0.25], ["Ni", "6b", 0, 0, 0], ["O", "36f", 0.0244, 0.1775, 0.4051]], "relaxed_in": "r²SCAN+U (U = 2.4 eV on Ni)", "starting_structure": "a guess, made by putting other elements into another crystal's structure, and relaxing or resizing it with learned potentials"}, "values": {"r²SCAN_gap_without_the_coupling_eV": 1.59, "r²SCAN_gap_with_the_coupling_eV": 1.59, "valence_top_at": "Γ", "conduction_bottom_at": "Γ", "valence_spin_splitting_meV": 0, "valence_spin_splitting_coefficient_α_eV_Å": 0, "conduction_spin_splitting_meV": 0, "conduction_spin_splitting_coefficient_α_eV_Å": 0}, "ground_state": {"method": "r²SCAN+U", "program": "dft", "energy_above_hull_meV_per_atom": 18, "magnetic_order": "none"}, "notes_on_the_results": {"notes": ["Without the coupling, neither edge is a threefold level that lies clear of the other bands, so no split-off energy is given."]}, "run_times": {"this_property": ["r²SCAN single point, 2 runs (22 atoms): 6 s (32 k-points) and 16 s (128 k-points) on 4 vCPUs (AMD EPYC).", "r²SCAN single point with band energies (22 atoms, 32 k-points, bands at 42 k-points): 10 s on 16 vCPUs (AMD EPYC).", "r²SCAN single point with band energies, 2 runs (22 atoms, 32 k-points): 12 s (bands at 4 k-points) and 16 s (bands at 12 k-points) on 4 vCPUs (AMD EPYC).", "r²SCAN+SOC single point with band energies (22 atoms, 32 k-points, with a search for the band edges over many further k-points): 18 s on 16 vCPUs (AMD EPYC).", "Together these used 11 vCPU-minutes."]}}